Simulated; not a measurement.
{"formula": "CeCu2NpO2S2", "space_group": "P4mm", "property": "magnetic ground state among collinear orders", "method": {"name": "r²SCAN", "program": "dft", "known_error": "On compounds of Ce, Yb and the actinides in our tests, it told rightly whether a magnet has a net moment or is an antiferromagnet in 29 of 41, and gave moments to 30 of 43 that have no magnetic order."}, "notes": ["The moments are spins alone, and a site's is that within a sphere whose radius is about 0.4 of its atom's shortest bond.", "The values with spin–orbit coupling rest on a further run, with no atom moved and the spins started along c. All the others leave it out. A small change in Ce's spin doesn't show that the coupling matters little.", "r²SCAN leaves the 4f electron of trivalent Ce at the Fermi level, which can make an insulator a metal. A partly filled 4f shell has several states in r²SCAN, and a calculation can end in one that is up to 0.1 eV per atom above the lowest.", "A partly filled 5f shell has several states in r²SCAN, and a calculation can end in one that is up to 0.1 eV per atom above the lowest, with another gap and another ranking of the magnetic orders.", "The moments on neptunium are the spins alone, without the orbital moment, which opposes the spin and is usually as large or larger. The real moments on neptunium, and their order, may be quite different, or they may vanish.", "r²SCAN puts the filled 5f levels of neptunium too high and the empty ones too low, so the real gap may be much wider than r²SCAN's.", "The moment on Ce is the spin alone, without the orbital moment, which opposes the spin and is usually larger."], "caution": "Some of these results are doubtful; see the notes after them.", "values": {"magnetic_order": "ferromagnetic", "kind_of_order_is_decided_in_this_method": false, "net_moment_μB_per_formula_unit": 5.0, "magnetisation_T": 0.45, "site_moments_μB": {"Ce": 0.93, "Np": 3.3}, "with_spin_orbit": {"sizes_of_spin_moments_μB": {"Ce": 0.92, "Np": 3.15}, "net_spin_moment_μB_per_formula_unit": 4.86}, "without_it_on_the_same_k_points": {"sizes_of_spin_moments_μB": {"Ce": 0.93, "Np": 3.3}, "net_spin_moment_μB_per_formula_unit": 5.0}, "list_of_orders_from_another_structure_or_filling": [{"order": "spins opposed in half of the Np–Np pairs at 3.88 Å, half of the Ce–Np pairs at 3.75 Å and half at 6.51 Å", "energy_meV_per_magnetic_atom": -163}, {"order": "spins opposed in all of the Np–Np pairs at 3.88 Å, half of the Ce–Np pairs at 3.75 Å and half at 6.51 Å", "energy_meV_per_magnetic_atom": -152}, {"order": "parallel spins", "energy_meV_per_magnetic_atom": 0}, {"order": "Ce opposed to Np (spins opposed in none of the Np–Np pairs at 3.88 Å, all of the Ce–Np pairs at 3.75 Å and all at 6.51 Å)", "energy_meV_per_magnetic_atom": 91}]}, "structure": {"cell": {"a": 3.917, "c": 8.438}, "sites": [["Ce", "1a", 0, 0, 0], ["Cu", "2c", 0.5, 0, 0.3548], ["Np", "1b", 0.5, 0.5, 0.6995], ["O", "2c", 0.5, 0, 0.8502], ["S", "1a", 0, 0, 0.5193], ["S", "1b", 0.5, 0.5, 0.1911]], "relaxed_in": "r²SCAN", "starting_structure": "a calculated one from the Open Quantum Materials Database"}, "ground_state": {"method": "r²SCAN", "program": "dft", "energy_above_hull_meV_per_atom": 71}, "notes_on_the_results": {"notes": ["Opposed spins lay about as low or lower in the rougher runs, and that order may not have been relaxed in the structure by which parallel spins then gained, so the kind of order isn't decided.", "By their coarse meshes of k-points, the list's energies can be several meV off.", "This is the lowest state found from ten collinear starts. The list's distances and energies, per Ce or Np atom, are from rougher runs with fewer k-points, on the structure to which parallel spins first relaxed. With the two compared states relaxed and with the full k-points, the best other state lies 84 meV per Ce or Np atom higher. The list leaves out further states, from +3.7 up.", "Parallel spins gain 269 meV per Ce or Np atom on leaving the crystal's symmetry, under which the electrons share a degenerate level's orbitals equally. That comes from filling some of those orbitals rather than others, together with the distortion, and mostly from the filling if the atoms hardly move.", "Spin–orbit coupling, which the search of orders leaves out, splits an f shell's levels by itself, so the real crystal may gain nothing by distorting.", "A distortion to a lower symmetry shifts atoms by up to 0.03 Å, which is averaged out in the structure that is given. Before that averaging, Np has 4 O (1 at 2.30, 2 at 2.34 and 1 at 2.36 Å).", "Another order, which lay 3.7 meV per Ce or Np atom above parallel spins in the rougher runs, has no final run on this state's structure. So their lead may be smaller.", "The list is from before parallel spins gained 269 meV per Ce or Np atom, so its differences hold much of that gain, and aren't couplings of the spins."]}}